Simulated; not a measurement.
{"formula": "Sr5Ru2N6", "space_group": "C2/c", "property": "relaxed structure and formation energy", "method": {"name": "r²SCAN", "program": "dft", "known_error": "On compounds other than oxides and halides in our tests, it missed measured formation enthalpies by 0.06 eV per atom and volumes by 1.6% on average. Its competing phases and elements may have used any of our builds. Put on one zero, their energies agreed within 0.13 meV per atom in nine of ten, but about one magnetic run in fifty ended in another state."}, "notes": ["DFT took every step of the relaxation. No distortion of lower symmetry was looked for, except any that an order of spins or orbitals brings, so the crystal may be unstable against one.", "The hull is built from a list of measured and predicted phases of these elements, in the same method. Most of those were relaxed by a learned potential and then loosely by DFT, which in a few left the potential's cell as it was.", "In our tests the cohesive energies of 22 transition metals missed by 0.4 eV per atom on average, and a compound carries its elements' errors in proportion.", "The states at the Fermi level are averaged over about 0.1 eV.", "A label such as Sr1 counts that element's sites, in the structure's order.", "The formation energy is relative to fcc Sr (ferromagnetic in r²SCAN, unlike the real metal; the moments lower that metal by about 8 meV per Sr atom), hcp Ru and N₂ molecules."], "caution": "Some of these results are doubtful; see the notes after them.", "structure": {"cell": {"a": 10.433, "b": 6.838, "c": 13.194, "beta": 102.59}, "sites": [["Sr", "4e", 0, 0.1167, 0.25], ["Sr", "8f", 0.0626, 0.2381, 0.9985], ["Sr", "8f", 0.1585, 0.4018, 0.7171], ["Ru", "8f", 0.2316, 0.3993, 0.4424], ["N", "8f", 0.0563, 0.4511, 0.3764], ["N", "8f", 0.1475, 0.0453, 0.6424], ["N", "8f", 0.2073, 0.0372, 0.4208]], "relaxed_in": "r²SCAN", "before_relaxation": {"source": "a calculated one from the Materials Project", "space_group": "C2/c", "cell": {"a": 10.514, "b": 6.898, "c": 13.293, "beta": 102.58}, "sites": [["Sr", "4e", 0, 0.1167, 0.25], ["Sr", "8f", 0.0634, 0.2387, 0.9986], ["Sr", "8f", 0.1589, 0.3999, 0.7177], ["Ru", "8f", 0.231, 0.3996, 0.4416], ["N", "8f", 0.0553, 0.4525, 0.376], ["N", "8f", 0.1475, 0.0434, 0.6424], ["N", "8f", 0.2082, 0.0369, 0.4206]]}}, "values": {"formation_energy_eV_per_atom": -0.609, "energy_above_hull_meV_per_atom": 58, "cohesive_energy_eV_per_atom": 4.48, "band_gap_eV": 0.0, "states_at_fermi_level_per_eV_per_atom": 0.43, "unenhanced_sommerfeld_coefficient_mJ_per_K2_per_mol_of_atoms": 1.02, "density_g_per_cm3": 5.24, "volume_Å3_per_atom": 17.67, "magnetic_order": "none", "dimensions_of_bonding": 3, "is_polar": false, "nearest_neighbours_Å": {"Ru–N": 1.83, "Sr–N": 2.52}, "neighbours": {"Sr1": "6 N (2 at 2.56 and 4 at 2.82 Å) [distorted SrN₆ trigonal prism]", "Sr2": "6 N at 2.66 to 3.16 Å and 2 Ru at 3.14 and 3.22 Å [1 more N at 3.50 Å]", "Sr3": "5 N at 2.52 to 2.75 Å", "Ru": "4 N (3 at 1.83 to 1.90 and 1 at 2.50 Å) and 1 Ru at 2.52 Å [RuN₄, with angles of 94 to 120°]", "N1 and N2": "1 Ru at 1.88 to 1.90 Å and 5 Sr at 2.52 to 2.87 Å", "N3": "2 Ru at 1.83 and 2.50 Å and 4 Sr (3 at 2.56 to 2.82 and 1 at 3.16 Å)"}, "shortest_distances_of_other_pairs_Å": {"Sr–Sr": 3.44}, "lowest_mixture_of_other_formulas": [{"formula": "Sr5Ru2N7", "space_group": "P-1", "share_of_atoms": 0.538, "formation_energy_eV_per_atom": -0.642, "structure_is_by_analogy": true}, {"formula": "Sr3RuN3", "space_group": "P6_3/m", "share_of_atoms": 0.449, "formation_energy_eV_per_atom": -0.717, "structure_is_from": "the Materials Project"}, {"formula": "Ru", "share_of_atoms": 0.013}], "energy_above_that_mixture_meV_per_atom": 58, "lower_form_from_a_second_start": {"space_group": "C2/c", "cell": {"a": 10.51, "b": 7.095, "c": 12.527, "beta": 105.32}, "sites": [["Sr", "4e", 0, 0.0977, 0.25], ["Sr", "8f", 0.0626, 0.2469, 1.0003], ["Sr", "8f", 0.1634, 0.3947, 0.7289], ["Ru", "8f", 0.2397, 0.4074, 0.4664], ["N", "8f", 0.0656, 0.4452, 0.381], ["N", "8f", 0.143, 0.0515, 0.6246], ["N", "8f", 0.2163, -0.0524, 0.4044]]}}, "notes_on_the_results": {"notes": ["Through its 6 N, Sr1 shares edges with 8 Sr and 2 Ru, and corners with 6 Sr (Sr–N–Sr 100 to 169°) and 4 Ru. Through its 6 N, Sr2 shares edges with 7 Sr and 2 Ru, and corners with 8 Sr (Sr–N–Sr 102 to 174°) and 4 Ru. Through its 5 N, Sr3 shares edges with 5 Sr and 2 Ru, and corners with 9 Sr (Sr–N–Sr 97 to 174°) and 2 Ru. Through its 4 N, Ru shares edges with 5 Sr and 1 Ru, and corners with 8 Sr.", "Started from a learned potential's guess instead, DFT relaxes the crystal into another form, with space group C2/c and 17.33 Å³ per atom, which is 25 meV per atom lower. That form is antiferromagnetic, with moments of up to 0.41 μB within atomic spheres.", "Neighbours in that form: Sr1 has 6 N (2 at 2.66, 2 at 2.78 and 2 at 2.94 Å) [distorted SrN₆ trigonal prism]. Sr2 has 6 N at 2.63 to 2.72 Å [SrN₆ octahedron, angles 71 to 103°]. Sr3 has 6 N (5 at 2.60 to 2.75 and 1 at 3.22 Å) and 1 Ru at 3.19 Å [distorted SrN₆ trigonal prism]. Ru has 3 N (1 at 1.87, 1 at 1.88 and 1 at 1.91 Å) and 1 Ru at 2.38 Å [RuN₃, with angles of 109, 112 and 113°]. N1 and N2 have 1 Ru at 1.88 to 1.91 Å and 5 Sr at 2.60 to 2.94 Å. N3 has 1 Ru at 1.87 Å and 5 Sr (4 at 2.60 to 2.78 and 1 at 3.22 Å). The shortest Sr–Ru distance is 3.14 Å and Sr–Sr 3.37 Å.", "The other values and the later notes are of the crystal, and not of that form.", "Another structure of this formula, one from the Materials Project in space group C2/c too but with its atoms arranged differently, lies 24 meV per atom below the crystal. That structure has a formation energy of −0.634 eV per atom and 17.3 Å³ per atom, and is listed with 26 atoms in its primitive cell. On its own mesh of k-points, that structure's gap is 0.1 eV in r²SCAN (a full calculation may find another magnetic order, and a gap that differs by about 1 eV).", "No lower state came from starting with parallel or opposed spins."]}, "run_times": {"relaxation_and_ground_state": ["The learned potential PET-MAD, first guess at the structure, which DFT may not use (26 atoms): 11 s on 4 vCPUs (AMD EPYC).", "r²SCAN single point, 28 runs: from 8 s (26 atoms, 96 k-points, light settings) to 1.8 min (52 atoms, 120 k-points, spin-polarised) on 16 vCPUs, summing to 17 min.", "r²SCAN relaxation, 4 runs: from 14 s (26 atoms, 32 k-points, 6 steps) to 73 s (52 atoms, 54 k-points, spin-polarised, 5 steps) on 16 vCPUs, summing to 2.6 min.", "r²SCAN single point, 2 runs (26 atoms, 108 k-points, spin-polarised, light settings): 96 s to 2.6 min each on 16 vCPUs (AMD EPYC).", "r²SCAN single point with band energies (26 atoms, 96 k-points, bands at 152 k-points): 37 s on 16 vCPUs (AMD EPYC).", "Together these used 6.5 vCPU-hours."]}}